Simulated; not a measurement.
{"material": "NbNi3", "space_group": "I4/mmm (139)", "method": "Plane-wave PAW DFT in our DFT code, on a perfect, fully ordered crystal, which may really be disordered, or stable only at another pressure or temperature. The main method, r²SCAN, relaxed it at 0 K within its space group, and searched its primitive cell for a lower electronic or magnetic state. Its Fermi surface is in r²SCAN, PBEsol, LAK (the meta-GGA of Lebeda, Aschebrock and Kümmel), HSE06 and r²SCAN with spin–orbit coupling, all from that structure and any moments, with no further search. Spin–orbit coupling is left out unless it's named. The interpolated bands were cut into sheets at a row of energies, for a thermal mean at 295 K, and Chambers's formula was summed over the electrons' semiclassical orbits on them, without magnetic breakdown. Except in any section on phonons, the scattering isn't calculated. Every state is assumed to have either the same mean free path λ or the same relaxation time, whose size then cancels from the weak-field Hall coefficient.", "definitions": "The Hall tensor R is that of E = (R B) × J, and is negative for electrons. Its mean is a third of its trace. The Hall density is 1/|eR|, from that mean, and counts the carriers only for a single round pocket. ρλ is the resistivity times an equal path, and its mean is that of the mean conductivity. The Hall mobility is the size of the mean R over the mean resistivity, so in an anisotropic metal it mixes directions. It's left out where the anisotropy is extreme, or puts it above the mobility for every choice of axes. The ballistic conductance is per area of the named plane. x lies along a, y in the plane of a and b, and z at right angles to both.", "tests": "Our tests, as shares of a Hall tensor's largest component (or of 0.5e-10 m³/C, if that is more), for assumed scattering: in the main method, finer meshes and sheets moved about 4,000 metals' tensors at 0 K by a median 0.3%, about one in 100 by over 10%, and the worst by 56%. Our own sum over the triangles stands in for the orbits where the usual sheets failed, where ρλ differs over tenfold between directions, or where the tensors at 0 and 295 K lie very far apart. In PBEsol, VASP with BoltzTraP2 repeated 131 cells of up to 8 atoms within a median 2.5% for equal paths and 5% for equal times, though a tenth were over about 20% off, and the worst 73%. The finer settings moved the mean transverse magnetoresistance at 100 T nm by a median 0.3% of itself and up to 20%, where it's over 0.001%. HSE06's k-mesh is twice as coarse as the others', and neither it nor the phonons' meshes were tested.", "lab_check": "Our Hall coefficients missed their lab check, which was fixed beforehand for equal paths. In 15 nonmagnetic compounds at room temperature, two of them silicides and none an aluminide, the main method's differed from the measured ones by a median 59%, with one sign wrong, and 5 of 14 elements' signs were wrong too. For equal times the compounds' differed by 57%, with no sign wrong. With the phonons' own scattering they differed by 39%, with no sign wrong, in the 14 that gave a value. Most of the measurements are of films or were read off figures, and three doubtful ones were left out. Other studies of three of our worst misses, which we looked for only afterwards, differ from those used by up to tenfold and lie nearer to ours, so these figures may overstate our errors up to twofold.", "series": ["Crystals in I4/mmm with 1+2 Ni and 1 X in the primitive cell: Hall coefficients", "Crystals in I4/mmm with 1 Nb and 1+2 X in the primitive cell: Hall coefficients"], "with_the_phonons'_scattering": {"method": "The linearised Boltzmann equation was solved at 295 K, at each functional's own 0 K lattice and without spin–orbit coupling, with harmonic phonons and their couplings from density-functional perturbation theory. It leaves out thermal expansion, anharmonicity, defects and all other scattering. The mean free path is ρλ over the resistivity, averaged over three axes.", "by_method": {"r²SCAN": {"Hall_coefficient_1e-10_m3_C": {"field along a": 1.79, "field along c": 2.17, "mean": 1.92}, "resistivity_uohm_cm": {"along a": 9.3, "along c": 16.3, "mean": 10.9}, "mean_free_path_nm": 12.2, "Hall_mobility_cm2_V_s": 18.0, "cell_lengths_A": [3.606, 3.606, 7.414]}, "PBEsol": {"Hall_coefficient_1e-10_m3_C": {"field along a": 1.62, "field along c": 2.31, "mean": 1.85}, "resistivity_uohm_cm": {"along a": 8.94, "along c": 16.7, "mean": 10.6}, "mean_free_path_nm": 12.3, "Hall_mobility_cm2_V_s": 17.0, "cell_lengths_A": [3.592, 3.592, 7.387]}, "RPBE": {"Hall_coefficient_1e-10_m3_C": {"field along a": 1.74, "field along c": 2.3, "mean": 1.93}, "resistivity_uohm_cm": {"along a": 10.1, "along c": 18.9, "mean": 12.0}, "mean_free_path_nm": 11.4, "Hall_mobility_cm2_V_s": 16.0, "cell_lengths_A": [3.669, 3.669, 7.548]}}, "the_resistivity's_lab_check": "This method missed its lab check. At room temperature the main method differed from the measured phonon-limited resistivities of 10 compounds by a factor of 1.6 on average (7 too low). Studies of one compound can differ by 70%. It differed from 16 less certain values, most of which include defects' resistance, by a factor of 1.9 on average (15 too low)."}, "Hall_coefficient_at_295_K_for_assumed_scattering_1e-10_m3_C": {"r²SCAN": {"equal_mean_free_paths": {"field along a": 1.05, "field along c": 0.659, "mean": 0.919}, "equal_relaxation_times": {"field along a": 0.921, "field along c": 3.48, "mean": 1.77}}, "PBEsol": {"equal_mean_free_paths": {"field along a": 0.998, "field along c": 0.737, "mean": 0.911}, "equal_relaxation_times": {"field along a": 0.869, "field along c": 3.51, "mean": 1.75}}, "LAK": {"equal_mean_free_paths": {"field along a": 1.15, "field along c": 0.61, "mean": 0.968}, "equal_relaxation_times": {"field along a": 1.07, "field along c": 3.64, "mean": 1.93}}, "HSE06": {"equal_mean_free_paths": {"field along a": 1.16, "field along c": 0.589, "mean": 0.97}, "equal_relaxation_times": {"field along a": 1.04, "field along c": 2.56, "mean": 1.55}}, "r²SCAN with spin–orbit coupling": {"equal_mean_free_paths": {"field along a": 1.05, "field along c": 0.667, "mean": 0.92}, "equal_relaxation_times": {"field along a": 0.908, "field along c": 3.48, "mean": 1.77}}}, "its_mean_for_equal_paths": {"sign": "All 5 methods with a value have it positive, though they share that assumption.", "range_across_methods_1e-10_m3_C": 0.059, "as_percent_of_their_mean_size": 6.3}, "from_that_mean": {"r²SCAN": {"sign": "as of holes", "Hall_density_1e22_per_cm3": 6.79, "Hall_density_per_atom": 0.819, "Hall_mobility_for_each_nm_of_path_cm2_V_s": 0.686}, "PBEsol": {"sign": "as of holes", "Hall_density_1e22_per_cm3": 6.85, "Hall_density_per_atom": 0.826, "Hall_mobility_for_each_nm_of_path_cm2_V_s": 0.682}, "LAK": {"sign": "as of holes", "Hall_density_1e22_per_cm3": 6.45, "Hall_density_per_atom": 0.777, "Hall_mobility_for_each_nm_of_path_cm2_V_s": 0.722}, "HSE06": {"sign": "as of holes", "Hall_density_1e22_per_cm3": 6.44, "Hall_density_per_atom": 0.776, "Hall_mobility_for_each_nm_of_path_cm2_V_s": 0.722}, "r²SCAN with spin–orbit coupling": {"sign": "as of holes", "Hall_density_1e22_per_cm3": 6.79, "Hall_density_per_atom": 0.818, "Hall_mobility_for_each_nm_of_path_cm2_V_s": 0.686}}, "by_band_in_r²SCAN_for_equal_paths": {"about": "The bands near the Fermi level, upwards in energy, but for those with next to no part. Two that a screw axis sticks together on a face of the zone count as one.", "bands": [{"percent_of_the_conductivity": 8.4, "part_of_the_mean_Hall_coefficient_1e-10_m3_C": 0.629}, {"percent_of_the_conductivity": 91.6, "part_of_the_mean_Hall_coefficient_1e-10_m3_C": 0.293}]}, "magnetoresistance": {"about": "The rise of the resistivity in a field, in % and to no finer than 0.001, for equal paths. It depends only on the field times the path. A mean is over fields and currents along x, y and z. These values have no lab check.", "transverse_mean": {"r²SCAN": {"100 T nm": 0.19, "1000 T nm": 13.0}, "PBEsol": {"100 T nm": 0.2, "1000 T nm": 13.0}, "LAK": {"100 T nm": 0.18, "1000 T nm": 13.0}, "HSE06": {"100 T nm": 0.22, "1000 T nm": 14.0}, "r²SCAN with spin–orbit coupling": {"100 T nm": 0.19, "1000 T nm": 13.0}}, "longitudinal_mean": {"r²SCAN": {"100 T nm": 0.16, "1000 T nm": 11.0}, "PBEsol": {"100 T nm": 0.16, "1000 T nm": 11.0}, "LAK": {"100 T nm": 0.16, "1000 T nm": 11.0}, "HSE06": {"100 T nm": 0.17, "1000 T nm": 11.0}, "r²SCAN with spin–orbit coupling": {"100 T nm": 0.16, "1000 T nm": 11.0}}, "in_r²SCAN_at_100_T_nm": {"field along x": {"current along x": 0.2, "current along y": 0.045, "current along z": 0.37}, "field along y": {"current along x": 0.045, "current along y": 0.2, "current along z": 0.37}, "field along z": {"current along x": 0.16, "current along y": 0.16, "current along z": 0.086}}}, "Fermi_surface": {"r²SCAN": {"rho_lambda_1e-16_ohm_m2": {"along a": 11.9, "along c": 17.9, "mean": 13.4}, "mean_speed_1e5_m_s": 4.91, "ballistic_conductance_1e15_S_m2": {"(001)": 0.471, "(100)": 0.573, "(110)": 0.63, "(101)": 0.556, "(111)": 0.611}}, "PBEsol": {"rho_lambda_1e-16_ohm_m2": {"along a": 11.7, "along c": 18.6, "mean": 13.4}, "mean_speed_1e5_m_s": 4.71, "ballistic_conductance_1e15_S_m2": {"(001)": 0.463, "(100)": 0.578, "(110)": 0.637, "(101)": 0.559, "(111)": 0.617}}, "LAK": {"rho_lambda_1e-16_ohm_m2": {"along a": 12.3, "along c": 16.2, "mean": 13.4}, "mean_speed_1e5_m_s": 4.86, "ballistic_conductance_1e15_S_m2": {"(001)": 0.498, "(100)": 0.562, "(110)": 0.614, "(101)": 0.551, "(111)": 0.599}}, "HSE06": {"rho_lambda_1e-16_ohm_m2": {"along a": 11.2, "along c": 22.0, "mean": 13.4}, "mean_speed_1e5_m_s": 6.47, "ballistic_conductance_1e15_S_m2": {"(001)": 0.418, "(100)": 0.591, "(110)": 0.65, "(101)": 0.563, "(111)": 0.626}}, "r²SCAN with spin–orbit coupling": {"rho_lambda_1e-16_ohm_m2": {"along a": 11.9, "along c": 17.9, "mean": 13.4}, "mean_speed_1e5_m_s": 4.89, "ballistic_conductance_1e15_S_m2": {"(001)": 0.471, "(100)": 0.573, "(110)": 0.629, "(101)": 0.556, "(111)": 0.61}}}, "at_0_K": {"Hall_coefficient_1e-10_m3_C": {"r²SCAN": {"equal_mean_free_paths": {"field along a": 1.05, "field along c": 0.659, "mean": 0.919}, "equal_relaxation_times": {"field along a": 0.903, "field along c": 3.45, "mean": 1.75}}}, "largest_change_of_a_component_with_finer_meshes_and_sheets_in_r²SCAN": {"equal_mean_free_paths": {"1e-10_m3_C": 0.001, "percent_of_the_largest_component": 0.1}, "equal_relaxation_times": {"1e-10_m3_C": 0.002, "percent_of_the_largest_component": 0.1}}}, "copper_calculated_likewise": {"Hall_coefficient_at_295_K_1e-10_m3_C": {"with_the_phonons'_scattering": {"r²SCAN": -0.399, "PBEsol": -0.389, "RPBE": -0.477}, "equal_mean_free_paths": {"r²SCAN": -0.357, "PBEsol": -0.358, "LAK": -0.35, "HSE06": -0.375}, "equal_relaxation_times": {"r²SCAN": -0.452, "PBEsol": -0.453, "LAK": -0.444, "HSE06": -0.472}}, "transverse_magnetoresistance_at_100_T_nm_percent": {"r²SCAN": 0.027, "PBEsol": 0.027, "LAK": 0.027, "HSE06": 0.028}}, "structure_in_r²SCAN": {"conventional_cell": {"lengths_A": [3.606, 3.606, 7.4143], "angles_deg": [90.0, 90.0, 90.0]}, "primitive_vectors_A": [[-1.803, 1.803, 3.7072], [1.803, -1.803, 3.7072], [1.803, 1.803, -3.7072]], "fractional_sites": [["Nb", 0.0, 0.0, 0.0], ["Ni", 0.5, 0.5, 0.0], ["Ni", 0.75, 0.25, 0.5], ["Ni", 0.25, 0.75, 0.5]]}, "run_times": ["r²SCAN relaxation of the crystal, with a search for lower electronic states, in our DFT code (4 atoms): 245 s on 32 vCPUs (Intel Xeon).", "r²SCAN Fermi sheets at 295 K, with their orbits in a magnetic field, in our DFT code (4 atoms): 65 s on 16 vCPUs (Intel Xeon).", "r²SCAN Fermi sheets at 0 K, with their orbits in a magnetic field, in our DFT code, 2 runs (4 atoms): 12 to 43 s each on 16 vCPUs (AMD EPYC, Intel Xeon).", "PBEsol Fermi sheets at 295 K, with their orbits in a magnetic field, in our DFT code (4 atoms): 39 s on 16 vCPUs (Intel Xeon).", "LAK Fermi sheets at 295 K, with their orbits in a magnetic field, in our DFT code (4 atoms): 34 s on 16 vCPUs (AMD EPYC).", "HSE06 Fermi sheets at 295 K, with their orbits in a magnetic field, in our DFT code (4 atoms): 82 s on 16 vCPUs (AMD EPYC 9755).", "r²SCAN with spin–orbit coupling Fermi sheets at 295 K, with their orbits in a magnetic field, in our DFT code (4 atoms): 105 s on 16 vCPUs (AMD EPYC 9755).", "r²SCAN phonons and their Hall coefficient, in our DFT code (4 atoms): 1,254 s on 32 vCPUs (AMD EPYC).", "PBEsol relaxation of the crystal, with a search for lower electronic states, in our DFT code (4 atoms): 193 s on 32 vCPUs (AMD EPYC 9755).", "PBEsol phonons and their Hall coefficient, in our DFT code (4 atoms): 1,834 s on 32 vCPUs (Intel Xeon).", "RPBE relaxation of the crystal, with a search for lower electronic states, in our DFT code (4 atoms): 139 s on 32 vCPUs (AMD EPYC).", "RPBE phonons and their Hall coefficient, in our DFT code (4 atoms): 2,926 s on 32 vCPUs (Intel Xeon)."]}